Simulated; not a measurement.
{"formula": "LaBi3Mn4O12", "space_group": "Pm", "property": "relaxed structure and formation energy", "method": {"name": "r²SCAN", "program": "dft", "known_error": "On oxides and halides in our tests, it missed measured formation enthalpies by 0.07 eV per atom and volumes by 1% on average. Its competing phases and elements may have used any of our builds. Put on one zero, their energies agreed within 0.13 meV per atom in nine of ten, but about one magnetic run in fifty ended in another state."}, "notes": ["A learned potential took the relaxation's first steps, and DFT finished it. No distortion of lower symmetry was looked for, except any that an order of spins or orbitals brings, so the crystal may be unstable against one.", "The values with spin–orbit coupling rest on a further run, with no atom moved and the spins started along c. All the others leave it out. In our tests on four compounds of Pb, formation energies lay 0.12 eV per atom below measured enthalpies on average without the coupling, and 0.03 below with it.", "The hull is built from a list of measured and predicted phases of these elements, in the same method. Most of those were relaxed by a learned potential and then loosely by DFT, which in a few left the potential's cell as it was.", "In our tests the cohesive energies of 22 transition metals missed by 0.4 eV per atom on average, and a compound carries its elements' errors in proportion.", "Without spin–orbit coupling, which lowers free atoms of Tl, Pb, Bi and Po, the cohesive energy is too high.", "The states at the Fermi level are averaged over about 0.1 eV.", "A label such as Bi1 counts that element's sites, in the structure's order.", "Our list of phases has no other structure of this formula, so none was compared.", "Without a U, r²SCAN can turn an insulating oxide or halide with moments into a metal.", "r²SCAN can give a metal moments that are too large, or that the real one lacks, and can choose the wrong order."], "values": {"formation_energy_eV_per_atom": -1.998, "energy_above_hull_meV_per_atom": 40, "cohesive_energy_eV_per_atom": 4.89, "band_gap_eV": 0.0, "states_at_fermi_level_per_eV_per_atom": 0.12, "unenhanced_sommerfeld_coefficient_mJ_per_K2_per_mol_of_atoms": 0.29, "density_g_per_cm3": 8.2, "volume_Å3_per_atom": 11.93, "magnetic_order": "ferromagnetic", "kind_of_order_is_decided_in_this_method": false, "net_moment_μB_per_formula_unit": 16.0, "formation_energy_with_spin_orbit_eV_per_atom": -1.923, "band_gap_with_spin_orbit_eV": 0.0, "states_at_fermi_level_with_spin_orbit_per_eV_per_atom": 0.13, "dimensions_of_bonding": 3, "is_polar": true, "nearest_neighbours_Å": {"Mn–O": 1.98, "Bi–O": 2.31, "La–O": 2.43}, "neighbours": {"La": "10 O (8 at 2.43 to 2.71 and 2 at 3.07 to 3.17 Å) [2 more O at 3.38 Å]", "Bi1, Bi2 and Bi3": "8 O at 2.31 to 2.71 Å [more O from 3.18 Å]", "Mn1 and Mn2": "6 O at 1.98 to 2.07 Å [MnO₆ octahedron]", "O1": "2 Mn at 1.99 Å (158° apart), 1 La at 2.43 Å and 1 Bi at 2.46 Å", "O2": "2 Mn at 2.02 Å (152° apart), 1 Bi at 2.31 Å and 2 La at 2.55 and 3.17 Å", "O3 and O4": "2 Mn at 2.00 to 2.01 Å (151 to 152° apart) and 2 Bi at 2.33 to 2.45 Å", "O5 and O8": "2 Mn at 1.99 to 2.01 Å (152 to 154° apart), 1 La at 2.43 to 2.71 Å and 2 Bi at 2.43 to 2.69 Å", "O6": "2 Mn at 1.98 and 2.07 Å (151° apart), 2 Bi at 2.38 and 2.71 Å and 1 La at 2.64 Å", "O7": "2 Mn at 1.99 and 2.06 Å (153° apart) and 3 Bi (1 at 2.42, 1 at 2.61 and 1 at 2.71 Å)"}, "shortest_distances_of_other_pairs_Å": {"Bi–Mn": 3.17, "La–Mn": 3.23, "Bi–Bi": 3.83, "La–Bi": 3.85, "Mn–Mn": 3.88}, "lowest_mixture_of_other_formulas": [{"formula": "LaBi3Mn8O20", "space_group": "Pm", "share_of_atoms": 0.533, "formation_energy_eV_per_atom": -2.075, "structure_is_from": "the Materials Project"}, {"formula": "LaMn2O5", "space_group": "Pbam", "share_of_atoms": 0.267, "formation_energy_eV_per_atom": -2.689, "structure_is_from": "the Materials Project"}, {"formula": "Bi2O3", "space_group": "P2_1/c", "share_of_atoms": 0.167, "formation_energy_eV_per_atom": -1.284, "structure_is_from": "the Materials Project"}, {"formula": "Bi", "share_of_atoms": 0.033}], "energy_above_that_mixture_meV_per_atom": 40}, "structure": {"cell": {"a": 5.45, "b": 7.797, "c": 5.616, "beta": 90.69}, "sites": [["La", "1a", -0.0061, 0, -0.0259], ["Bi", "1a", 0.4778, 0, 0.4797], ["Bi", "1b", 0.4912, 0.5, 0.381], ["Bi", "1b", 0.9767, 0.5, 0.879], ["Mn", "2c", 0.4839, 0.2509, 0.9324], ["Mn", "2c", 0.9851, 0.2511, 0.4324], ["O", "1a", 0.552, 0, 0.9124], ["O", "1a", 0.8968, 0, 0.417], ["O", "1b", 0.0718, 0.5, 0.4538], ["O", "1b", 0.3978, 0.5, 0.9619], ["O", "2c", 0.1892, 0.2149, 0.7261], ["O", "2c", 0.2758, 0.2056, 0.2326], ["O", "2c", 0.695, 0.2923, 0.6352], ["O", "2c", 0.7821, 0.2911, 0.1364]], "relaxed_in": "r²SCAN", "before_relaxation": {"source": "a calculated one from the Alexandria database", "space_group": "Pm", "cell": {"a": 5.501, "b": 7.706, "c": 5.969, "beta": 90.27}, "sites": [["La", "1a", 0, 0, 0], ["Bi", "1a", 0.4753, 0, 0.5035], ["Bi", "1b", 0.4976, 0.5, 0.3638], ["Bi", "1b", 0.9745, 0.5, 0.8637], ["Mn", "2c", 0.4858, 0.2517, 0.9324], ["Mn", "2c", 0.9869, 0.2505, 0.4356], ["O", "1a", 0.5719, 0, 0.9066], ["O", "1a", 0.8852, 0, 0.4073], ["O", "1b", 0.0858, 0.5, 0.4633], ["O", "1b", 0.3852, 0.5, 0.968], ["O", "2c", 0.1946, 0.2086, 0.7528], ["O", "2c", 0.2757, 0.2022, 0.2544], ["O", "2c", 0.695, 0.2957, 0.6144], ["O", "2c", 0.7781, 0.2958, 0.1124]]}}, "notes_on_the_results": {"notes": ["Through its 10 O, La shares faces with 1 Bi and 4 Mn, edges with 4 Bi and 4 Mn, and corners with 4 La and 5 Bi. Through its 8 O, Bi1 shares faces with 1 La and 2 Mn, edges with 2 La, 2 Bi and 4 Mn, and corners with 1 La, 4 Bi and 2 Mn. Through its 8 O, Bi2 shares faces with 2 Mn, edges with 4 Bi and 4 Mn, and corners with 4 La, 2 Bi and 2 Mn. Through its 8 O, Bi3 shares faces with 2 Mn, edges with 2 La, 2 Bi and 4 Mn, and corners with 6 Bi and 2 Mn. Through its 6 O, Mn1 shares faces with 1 La and 2 Bi, edges with 1 La and 2 Bi, and corners with 2 Bi and 6 Mn (Mn–O–Mn 151 to 158°). Through its 6 O, Mn2 shares faces with 1 La and 1 Bi, edges with 1 La and 4 Bi, and corners with 1 Bi and 6 Mn (Mn–O–Mn 151 to 154°).", "The formation energy is relative to double hcp La, rhombohedral Bi, antiferromagnetic δ-Mn (lower in r²SCAN than its usual form) and O₂ molecules.", "A state with opposed spins, which keeps the starting structure's unequal bonds, lies a little higher, and the real crystal may be in it. The gap depends on the magnetic order: on the k-points of the final runs in r²SCAN, an order with opposed spins at +16.5 meV per Mn has a gap of about 0.9 eV, where the given order has none."]}, "run_times": {"relaxation_and_ground_state": ["The learned potential PET-OMat, first guess at the structure, which DFT may not use (20 atoms): 8 s on 4 vCPUs (Intel Xeon).", "r²SCAN single point (20 atoms, 36 k-points, spin-polarised): 30 s on 4 vCPUs (Intel Xeon).", "r²SCAN single point, 47 runs (spin-polarised): from 12 s (20 atoms, 108 k-points, light settings) to 90 s (40 atoms, 196 k-points) on 16 vCPUs, summing to 20 min.", "r²SCAN relaxation, 11 runs (spin-polarised): from 13 s (20 atoms, 36 k-points, 2 steps) to 3.2 min (40 atoms, 196 k-points, 8 steps) on 16 vCPUs, summing to 17 min.", "r²SCAN single point with band energies, 3 runs (20 atoms, 400 k-points, spin-polarised): from 48 s (bands at 20 k-points) to 80 s (bands at 280 k-points) on 16 vCPUs (AMD EPYC), summing to 3.0 min.", "r²SCAN single point with density of states (20 atoms, 72 k-points, 576-point k-mesh for the density of states, spin-polarised): 38 s on 16 vCPUs (AMD EPYC).", "r²SCAN+SOC single point with density of states (20 atoms, 72 k-points, 576-point k-mesh for the density of states): 2.8 min on 16 vCPUs (AMD EPYC).", "Together these used 12 vCPU-hours."]}}